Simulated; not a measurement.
{"formula": "NiPt3", "space_group": "Pmmm", "property": "plasma frequency and Fermi velocity", "method": {"name": "r²SCAN", "program": "The DFT code and BoltzTraP2 26.3.1", "known_error": "In our tests on 28 metals, its plasma frequencies missed the measured ones by 13% in the median and were mostly too high, most of all in the magnets Fe and FeSn, at 1.7 and 2.6 times the measured."}, "notes": ["BoltzTraP2 interpolated the bands from 3825 irreducible k-points. The sums over the Fermi surface are at 300 K, without spin–orbit coupling. The plasma frequency is Drude's, unscreened. All electrons are taken to have one mean free path λ, which isn't calculated. Correlations that make electrons heavier are left out.", "These are the figures of the magnetic order that is given, and can change much with that order.", "The remaining notes are on the crystal's structure and ground state.", "r²SCAN can give a metal moments that are too large, or that the real one lacks, and can choose the wrong order."], "structure": {"cell": {"a": 2.739, "b": 3.799, "c": 5.514}, "sites": [["Ni", "1a", 0, 0, 0], ["Pt", "1c", 0, 0, 0.5], ["Pt", "2t", 0.5, 0.5, 0.239]], "relaxed_in": "r²SCAN", "starting_structure": "a calculated one from the Alexandria database"}, "values": {"plasma_frequency_eV": 6.5, "rms_fermi_velocity_1e5_m_per_s": 4.8, "resistivity_times_mean_free_path_1e-16_ohm_m2": 6.46, "lowest_plasma_frequency_eV": 5.92, "highest_plasma_frequency_eV": 7.12, "resistivity_times_mean_free_path_along_best_axis_1e-16_ohm_m2": 5.67, "resistivity_times_mean_free_path_along_worst_axis_1e-16_ohm_m2": 7.51, "spin_polarisation_of_current_percent": 3}, "ground_state": {"method": "r²SCAN", "program": "dft", "energy_above_hull_meV_per_atom": 47, "magnetic_order": "ferromagnetic"}, "notes_on_the_results": {"notes": ["The plasma frequency is 7.12 eV along a, 6.41 along c and 5.92 along b, with a root mean square of 6.50.", "The resistivity times λ is 5.67 × 10⁻¹⁶ Ω m² along a, 6.46 along c and 7.51 along b, with a harmonic mean of 6.46.", "The mean plasma frequency is 4.66 eV for the majority spin and 4.53 eV for the minority spin, which add in squares. In these sums the two spins have 0.24 and 0.76 states per eV and atom, with root-mean-square velocities of 7.03 and 3.84 × 10⁵ m/s. With one relaxation time, the current's spin polarisation is 3%, in favour of the majority spin.", "The remaining notes are on the crystal's structure and ground state.", "Another structure of this formula, one built by analogy with a form of CoPt₃, in space group R-3m, lies 43 meV per atom below the crystal."]}, "run_times": {"this_property": ["r²SCAN single point with band energies, 12 runs (4 atoms, 3,456 k-points, spin-polarised): from 15 s (bands at 320 k-points) to 26 s (bands at 560 k-points) on 16 vCPUs (AMD EPYC), summing to 4.2 min.", "BoltzTraP2, band interpolation and Boltzmann transport, 3 runs (4 atoms, 18 bands): from 31 s (220 irreducible k-points) to 41 s (1,404 irreducible k-points) on 4 vCPUs (AMD EPYC), summing to 1.7 min.", "BoltzTraP2, band interpolation and Boltzmann transport (4 atoms, 18 bands, 3,825 irreducible k-points): 92 s on 32 vCPUs (AMD EPYC).", "Together these used 2.1 vCPU-hours."]}}